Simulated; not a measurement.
{"title": "On bare Cr₂O₃(01-12), NbF₅ converts the oxide: one Cr atom leaves with F ligands, and the rest of the reagent stays", "sort": "conversion", "process": "A model of a step in thermal atomic layer etching. Materials and reagents are varied systematically, so this pair needn't be a known or workable etch.", "surface": "bare Cr₂O₃(01-12). The reacting atom is one of the top Cr atoms, chosen for its low coordination. It starts with 5 O as neighbours.", "notation": "Each energy is that of its equation's right side less the left, so it's negative where energy is released. What isn't in square brackets is a gas.", "series": [{"series": "On oxides, NbF₅ converts the oxide: a metal atom leaves with F ligands, and the rest of the reagent stays", "what_changes": "the surface", "here": "bare Cr₂O₃(01-12)"}, {"series": "On bare Cr₂O₃(01-12), a reagent converts the oxide: one Cr atom leaves with F ligands, and the rest of the reagent stays", "what_changes": "the reagent", "here": "NbF₅"}], "method": {"slab": "The slab was cut from the crystal, at r²SCAN+rVV10's lattice, as a stoichiometric and nonpolar one whose ending the learned potential PET-MAD chose. Both its sides were relaxed in r²SCAN+rVV10 before its lowest atoms were held. Its ions start in high spin, in an antiferromagnetic order. The searches for lower electronic states keep that order, and no Hubbard U is used. For this record DFT relaxed all but the 40 held atoms of the slab's 150 (Cr₆₀O₉₀), in a periodic cell of 11.22 by 11.79 Å at 86° (1.32 nm²) that is 30 Å high.", "dft": "Plane-wave PAW DFT in our DFT code, with a cutoff of 570 eV (around which the plane waves fade out), the Γ point alone, Gaussian smearing of 0.02 eV and a dipole correction. Each gas is one molecule in a box, at the same cutoff. Structures were converged on r²SCAN+rVV10's own forces, to 0.03 eV/Å unless a doubt says otherwise, by our optimiser, in which a learned potential only chooses the next point. Each energy is then a single point with a search for lower electronic states, magnetic ones included. The values in HSE06-D3(BJ), rev-vdW-DF2, RPBE and ωB97M-V are such single points on r²SCAN+rVV10's structures, and not those methods' own minima or saddles. RPBE has no dispersion term, so can put a state that dispersion binds, as it does a large adsorbed molecule, far too high.", "search": "Each changed surface was searched with the potential PET-MAD-S 1.6, learned from r²SCAN without spin, with D3(BJ) added, in 432 relaxations from random starts, short hot dynamics, ligands placed anew and hops of anions. That potential was shown Ga in place of Cr. The lowest forms were then annealed and ranked again by a second learned potential, for further starts. Only forms in which every ligand is whole and bonded to some metal atom or the new centre, and no other metal atom has moved by over 1.6 Å, were counted. Those counts include a deeper search, from new starts and with more moves of anions, for the surface with 1 Nb in place of its Cr atom, and 2 F adsorbed. Molecules' shapes and spins were searched with the learned potential OrbMol-v2. DFT relaxed the lowest one or few of each, and its own lowest is given. A lower form may exist."}, "known_errors": ["This sort of step hasn't been checked against measurements on surfaces.", "A search with twice the effort and another seed led DFT to a form of one of the changed surfaces over 0.1 eV lower in 11 of 46 repeated cases (by up to 1.33 eV). Those repeats were made without any deeper search. On halides, slabs with 1.5 to 2.1 times the atoms changed 12 cases' energies by 0.076 eV on average (2.1% of their mean size), and by at most 0.22. VASP, on the same structures and where it found the same total moments, changed 26 cases' energies by 0.035 eV on average (1.3% of their mean size), and by at most 0.18. A finer k-mesh changed 24 cases' energies by 0.007 eV on average (0.2% of their mean size), and by at most 0.08.", "With two or more ligands on the atom, one search alone can miss a far lower form. ", "Molecules and crystals passed our check of the changes between like cases, against measured or tabulated enthalpies, which include the vibrations that these energies lack. r²SCAN+rVV10's mean errors, with their shares of the enthalpies' mean size, were 0.17 eV (5%) for 19 sublimations of halides, 0.10 eV (9%) for 13 gaseous dimers and adducts, 0.31 eV (33%) for 9 gas reactions that each exchange two to four F for Cl (half of it from InF₃ alone) and 0.33 eV (35%) for 4 reactions that form gaseous acetylacetonates. In the first two groups its values mostly lie above the enthalpies. On r²SCAN+rVV10's structures the four shares were 4, 8, 50 and 52% in HSE06-D3(BJ); 11, 10, 39 and 46% in rev-vdW-DF2; 43, 42, 41 and 53% in RPBE; 4, 5, 35 and 24% in ωB97M-V.", "Energies are electronic ones, extrapolated to no smearing, with no zero-point, thermal or entropy terms and no spin–orbit coupling. They hold for this slab and coverage, and the slab's size wasn't varied for this case.", "These are differences between minima. No barrier was calculated, nor any decomposition of the ligands, and each gas is the one written molecule, though some would condense or form larger ones.", "A conversion counts from the free reagent and the bare surface, so it includes the binding of all that stays. The merely adsorbed reagent may lie far lower, so a negative value doesn't show that the oxide is etched."], "values": [{"quantity": "energy of the conversion", "definition": "[the starting surface] + NbF₅ → [the surface with 1 Nb in place of its Cr atom, and 2 F adsorbed] + CrF₃", "eV": {"r²SCAN+rVV10": 0.4, "HSE06-D3(BJ)": -0.06, "rev-vdW-DF2": 0.32, "RPBE": 0.49}, "agreement": "The 3 methods with dispersion disagree on the sign, and span 0.46 eV, or 115% of r²SCAN+rVV10's value. RPBE, without dispersion, has the same sign as r²SCAN+rVV10."}], "states": {"about": "All of these are r²SCAN+rVV10's, unless a key names another method. An atom's number is its place in the cell, and a bonded neighbour is any atom within about 1.3 times the sum of the covalent radii. Atoms' moments are Hirshfeld's. A slab's gap and edges are those of the whole thin slab at its k-points, surface states and underside included, so they aren't the material's own. Where a molecule has no bound empty level, its LUMO is a state of its box. The dipole is the whole cell's, and is positive where its positive end is on top. Numbers differ from state to state. Positions are those of the reacting atom, its ligands and their bonded neighbours, or of the atoms around a vacancy, with the vacuum along +z.", "each": [{"state": "the starting surface", "formula": "Cr₆₀O₉₀", "bonded_neighbours_Å": {"Cr60": "O133 1.88, O130 1.92, O131 1.94, O117 1.98, O127 2.04"}, "bonds_that_tie_it_to_the_surface_Å": {"Cr60": [1.88, 1.92, 1.94, 1.98, 2.04]}, "bader_charges_e": {"Cr60": 1.8}, "moments_muB": {"cell": 0.0, "Cr60": 2.66, "sizes on the other Cr": "2.56 to 2.66"}, "gap_eV": {"r²SCAN+rVV10": 1.7, "HSE06-D3(BJ)": 3.54}, "band_edges_from_the_vacuum_eV": {"r²SCAN+rVV10": {"highest_filled": -5.16, "lowest_empty": -3.45}, "HSE06-D3(BJ)": {"highest_filled": -6.39, "lowest_empty": -2.85}}, "dipole_e_Å": 0.0, "positions_Å": "Cr60 1.31 7.80 14.93; O117 2.99 8.68 14.37; O127 2.21 6.06 14.37; O130 0.54 7.76 13.18; O131 -0.12 6.57 15.38; O133 0.35 9.36 15.38"}, {"state": "NbF₅", "formula": "NbF₅", "bonded_neighbours_Å": {"Nb1": "F4 1.84, F6 1.84, F5 1.84, F3 1.87, F2 1.87"}, "bader_charges_e": {"Nb1": 3.08, "F6": -0.6}}, {"state": "the surface with 1 Nb in place of its Cr atom, and 2 F adsorbed", "formula": "Cr₅₉NbO₉₀F₂", "other_starts_relaxed_by_dft_lie_higher_by_eV": [0.01, 0.16], "bonded_neighbours_Å": {"Nb150": "O132 1.83, O130 1.93, O116 2.03, O126 2.15, O129 2.25, F152 1.86"}, "bonds_that_tie_it_to_the_surface_Å": {"Nb150": [1.83, 1.93, 2.03, 2.15, 2.25]}, "ligands'_bonds_to_metal_atoms_Å": ["F: F151–Cr33 1.79", "F: F152–Nb150 1.86"], "bader_charges_e": {"Nb150": 2.87, "F151": -0.69, "F152": -0.64, "sum over the ligands": -1.33}, "moments_muB": {"cell": -3.0, "Nb150": 0.01, "sizes on the other Cr": "2.55 to 2.67"}, "gap_eV": {"r²SCAN+rVV10": 1.17, "HSE06-D3(BJ)": 2.98}, "band_edges_from_the_vacuum_eV": {"r²SCAN+rVV10": {"highest_filled": -5.5, "lowest_empty": -4.33}, "HSE06-D3(BJ)": {"highest_filled": -6.79, "lowest_empty": -3.81}}, "dipole_e_Å": -0.56, "positions_Å": "Cr33 0.54 11.36 15.11; O116 2.95 8.65 14.40; O126 2.21 6.06 14.39; O129 0.57 7.76 13.24; O130 -0.12 6.58 15.42; O132 0.39 9.33 15.43; Nb150 1.38 7.79 15.35; F151 0.07 11.85 16.77; F152 2.13 7.58 17.03"}, {"state": "CrF₃", "formula": "CrF₃", "bonded_neighbours_Å": {"Cr1": "F4 1.72, F2 1.72, F3 1.72"}, "bader_charges_e": {"Cr1": 1.84, "F2": -0.61, "F3": -0.61, "F4": -0.61}, "moments_muB": {"molecule": 3.0, "Cr1": 2.91}, "homo_lumo_gap_eV": {"r²SCAN+rVV10": 2.16, "HSE06-D3(BJ)": 4.72}, "positions_Å": "Cr1 7.87 8.10 8.32; F2 6.65 7.05 8.96; F3 9.36 8.30 9.16; F4 7.59 8.94 6.84"}]}, "run_times": ["r²SCAN+rVV10 relaxation in our DFT code, with the learned potential PET-MAD choosing the steps, 4 runs (150 to 152 atoms): 341 to 960 s each on 16 vCPUs (AMD EPYC, Intel Xeon).", "r²SCAN+rVV10 single point in our DFT code, with a search for lower electronic states, 4 runs (150 to 152 atoms): 132 to 295 s each on 16 vCPUs (AMD EPYC, Intel Xeon).", "search for low forms with the learned potential PET-MAD and D3(BJ), 4 runs (152 atoms): 1,728 to 3,098 s each on 16 vCPUs (AMD EPYC, Intel Xeon).", "search for low forms with the learned potential PET-MAD and D3(BJ) (150 atoms): 2,952 s on 32 vCPUs (AMD EPYC).", "rev-vdW-DF2 single point in our DFT code, with a search for lower electronic states, 2 runs (150 to 152 atoms): 69 to 99 s each on 16 vCPUs (AMD EPYC).", "RPBE single point in our DFT code, with a search for lower electronic states, 2 runs (150 to 152 atoms): 58 to 64 s each on 16 vCPUs (AMD EPYC).", "HSE06-D3(BJ) single point in our DFT code, with a search for lower electronic states (150 atoms): 34 s on one H200.", "ωB97M-V single point in our DFT code, with a search for lower electronic states (150 atoms): 69 s on one H200.", "search for a molecule's low forms with the learned potential OrbMol-v2, 2 runs (4 to 6 atoms): 16 to 27 s each on 8 vCPUs (AMD EPYC).", "r²SCAN+rVV10 relaxation of a molecule in our DFT code, with the learned potential OrbMol-v2 choosing the steps, 2 runs (4 to 6 atoms): 16 to 58 s each on 16 vCPUs (AMD EPYC).", "r²SCAN+rVV10 single point of a molecule in our DFT code, with a search for lower electronic states, 2 runs (4 to 6 atoms): 39 to 62 s each on 8 vCPUs (AMD EPYC).", "rev-vdW-DF2 single point of a molecule in our DFT code, with a search for lower electronic states, 2 runs (4 to 6 atoms): 20 to 33 s each on 8 vCPUs (AMD EPYC).", "RPBE single point of a molecule in our DFT code, with a search for lower electronic states, 2 runs (4 to 6 atoms): 11 to 17 s each on 8 vCPUs (AMD EPYC).", "HSE06-D3(BJ) single point of a molecule in our DFT code, with a search for lower electronic states, 2 runs (4 to 6 atoms): 12 to 13 s each on one H200.", "ωB97M-V single point of a molecule in our DFT code, with a search for lower electronic states, 2 runs (4 to 6 atoms): 12 to 26 s each on one H200.", "anneals by molecular dynamics, and relaxations with a learned potential, and not DFT (152 atoms): 128 s on one shared H100.", "HSE06-D3(BJ) single point in our DFT code, with a search for lower electronic states (152 atoms): 751 s on 16 vCPUs (AMD EPYC)."]}